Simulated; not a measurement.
{"formula": "TiFeGe2", "space_group": "Pbam", "property": "Bader charges", "method": {"name": "r²SCAN, with Bader's analysis of the density", "program": "our DFT code", "known_error": "In our tests on over 100 crystals, our DFT code's and VASP's mean charges of an element differed by 0.01 e in the median, and by about 0.3 e at most, in perchlorates, where our DFT code's match a calculation with all the electrons."}, "notes": ["Sites are numbered by element in the order of the structure's list, and are given only where an element's atoms differ by 0.05 e or more.", "A Bader charge is not an oxidation state: in a salt it's usually smaller, and in an alloy it also counts how the atoms share the space.", "Our own script averages the atoms' charges, and gives any maximum of the density on a bond between two like atoms of a non-metal or metalloid to those atoms.", "Electrons between the atoms, as in an electride, count as an atom's unless the density has a maximum there.", "The remaining notes are on the crystal's structure and ground state.", "r²SCAN puts the magnetic metals Cr, Fe and Co too low in energy beside many of their compounds, so one that has been made can seem unstable, most of all where that element is among its competing phases.", "r²SCAN can give a metal moments that are too large, or that the real one lacks, and can choose the wrong order."], "structure": {"cell": {"a": 8.986, "b": 9.809, "c": 7.842}, "sites": [["Ti", "4g", 0.1689, 0.1827, 0], ["Ti", "8i", 0.1696, 0.4546, 0.2414], ["Fe", "4e", 0, 0, 0.2447], ["Fe", "8i", 0.083, 0.7536, 0.2468], ["Ge", "4g", 0.0388, 0.6197, 0], ["Ge", "4g", 0.1375, 0.9036, 0], ["Ge", "4h", 0.0365, 0.6219, 0.5], ["Ge", "4h", 0.1367, 0.9102, 0.5], ["Ge", "8i", 0.1715, 0.1839, 0.3385]], "relaxed_in": "r²SCAN", "starting_structure": "a calculated one from the Materials Project"}, "values": {"mean_charges_e": {"Ti": 1.33, "Fe": 0.03, "Ge": -0.68}, "charges_of_unlike_sites_e": {"Fe1": 0.08, "Fe2": 0.01, "Ge1": -1.06, "Ge2": -0.98, "Ge3": -0.51, "Ge4": -0.34, "Ge5": -0.59}, "mean_basin_volumes_Å3": {"Ti": 10.7, "Fe": 11.8, "Ge": 17.6}}, "ground_state": {"method": "r²SCAN", "program": "our DFT code", "energy_above_hull_meV_per_atom": 31, "magnetic_order": "antiferromagnetic"}, "run_times": {"this_property": ["Our DFT code, r²SCAN single point with Bader charges (48 atoms, 150 k-points, spin-polarised): 20 min on 16 vCPUs (AMD EPYC)."]}}